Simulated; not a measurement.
{"formula": "Zn2P2S6", "space_group": "C2/m", "property": "lattice thermal conductivity", "of": {"temperature_K": 600}, "method": {"name": "the phonons' Boltzmann equation with three-phonon, four-phonon and isotope scattering, and wave-like tunnelling between branches, on forces from r²SCAN+rVV10", "program": "The DFT code, phono3py 4.13 and FourPhonon 1.3, with our own scripts for the force constants", "known_error": "In our tests near 300 K, some in PBEsol, crystals that were too anharmonic for this method or had imaginary modes came out at 0.3 to 4 times the measured value."}, "notes": ["The crystal is taken as perfectly ordered, and any mixing of its elements on one kind of site, as in a solid solution, would usually lower the conductivity, and greatly if their masses differ widely.", "An element's sites are numbered in the order in which the structure lists them.", "Wavevectors q are in the reciprocal axes of the conventional cell.", "The remaining notes are on the crystal's structure and ground state.", "The gap in r²SCAN+rVV10 is typically 20 to 30% too narrow, by our tests."], "caution": "Some of these results are doubtful; see the notes after them.", "values": {"conductivity_W_per_m_K": null}, "structure": {"cell": {"a": 5.946, "b": 10.297, "c": 6.758, "beta": 106.93}, "sites": [["Zn", "4g", 0, 0.1674, 0], ["P", "4i", 0.4434, 0, 0.8303], ["S", "4i", 0.2505, 0, 0.2462], ["S", "8j", 0.2474, 0.3345, 0.2474]], "relaxed_in": "r²SCAN+rVV10", "starting_structure": "a calculated one from the Materials Project"}, "ground_state": {"method": "r²SCAN+rVV10", "program": "dft", "energy_above_hull_meV_per_atom": 0, "magnetic_order": "none"}, "notes_on_the_results": {"notes": ["The conductivity isn't settled, since at 600 K the calculated widths of its phonons are on average 14.5% of their frequencies, and we trust this perturbation theory only up to 8%. The fitted force constants give no imaginary phonon.", "Much of the heat would pass by tunnelling between modes, which this method overestimates in a crystal of weakly bound layers, chains or molecules. The solution itself came to 0.87 W/(m K), as a mean over directions. That and the figures below may be far off, and count as no values. In our tests, crystals that were too anharmonic mostly came out at 0.4 to 0.9 times their measured conductivities, but CuI at 4 times. The force constants were fitted to the forces in 142 randomly displaced supercells, with Born charges found by perturbation theory with r²SCAN.", "By direction, the solution came to 1.01 W/(m K) along a, 0.93 along b and 0.73 along c, and its principal values are 0.68, 0.93 and 1.02. The lowest lies 7° from the normal to a and b. The lowest isn't settled, since much of it is tunnelling between modes, which this method overestimates across weakly bound layers or chains.", "The heat capacity is 2.01 MJ/(m³ K). In displacements as large as classical thermal motion's, the cubic forces are 22% of the harmonic ones. The strongest bonds set that figure, which says little of a loosely held atom. Over all the modes, most of which carry little heat, the phonons' widths are on average 14.5% of their frequencies. Four-phonon collisions make 22% of the scattering of those that carry the heat.", "Half of the heat is carried by phonons below 36 cm⁻¹, and nine tenths below 126, in a spectrum that reaches 606 and whose widest gap runs from 453 to 559. Half is carried by free paths of over 16 nm, in modes that hold 0.31% of the heat capacity. Half is carried by phonons that are faster than 2.7 km/s, and half by those that live longer than 4.0 ps. These medians follow whichever modes still carry the heat, so more scattering can raise them.", "By frequency, in steps of 50 cm⁻¹ from zero, the shares of the heat are 72, 16, 5, 2, 1 and 1%, with 4% above 300. By branch, counted from the lowest at each wavevector, the first 6 carry 31, 23, 27, 5, 1 and 2%, and the other 24 together 11%.", "These are the 8 modes with the largest shares of the heat on this mesh of 990 wavevectors, each with its number of equivalent wavevectors, its frequency, speed and lifetime, and their joint share: branch 3 at q = (0, 0, 1/9), ×2, 19 cm⁻¹, 3.2 km/s, 43 ps, 5.3%; branch 1 at q = (1/11, 0, −1/9), ×2, 17 cm⁻¹, 2.9 km/s, 45 ps, 4.4%; branch 3 at q = (0, 1/5, 1/9), ×4, 42 cm⁻¹, 5.8 km/s, 4.0 ps, 3.1%; branch 1 at q = (0, 1/5, 1/9), ×4, 21 cm⁻¹, 2.7 km/s, 16 ps, 2.7%; branch 3 at q = (1/11, 0, 0), ×2, 32 cm⁻¹, 6.1 km/s, 6.3 ps, 2.6%; branch 3 at q = (1/11, 0, 1/9), ×2, 35 cm⁻¹, 5.5 km/s, 8.2 ps, 2.3%; branch 3 at q = (0, 1/5, 0), ×2, 41 cm⁻¹, 6.0 km/s, 4.0 ps, 2.2%; branch 2 at q = (0, 0, 1/9), ×2, 10 cm⁻¹, 1.8 km/s, 53 ps, 2.1%. The modes nearest Γ also stand for the longer waves that the mesh misses, so their shares, and those of the lowest frequencies, depend on the mesh. The four-phonon rates are sampled at random, so the lifetime and share of a mode that is scattered mostly that way can be far off.", "It would be 22% higher without four-phonon scattering, the same with one isotope of each element, and 1% higher by relaxation times. Tunnelling between modes gives 32% of it, or 0.28 W/(m K), which is left out of the shares of the heat above. Our own correction for the longest sound waves, which phono3py's mesh samples poorly, gives 11% of the conductivity. In grains of 100 nm, whose walls scatter every phonon, it is 0.75 W/(m K), or 86% as much. Of the heat in those grains, tunnelling aside, half is carried below 41 cm⁻¹ and nine tenths below 148, and the lowest three branches carry 76%. Tunnelling isn't calculated again for the mean values without four-phonon scattering, with one isotope of each element and in grains, but is held at 0.28 W/(m K).", "By the fitted force constants, the lowest optical mode at Γ is 59 cm⁻¹, with 85% of its kinetic energy on Zn and 15% on S (12% on S2); and the lowest mode of the waves that double the cell, at q = (0, 0, 1/2), is 27 cm⁻¹, moving the atoms mostly along b, with 46% of its kinetic energy on S (30% on S2 and 16% on S1), 39% on Zn and 15% on P. Under 40 cm⁻¹ the fit can be off by tens of cm⁻¹, and can hide a weak instability.", "At 600 K its phonons are strongly damped. Heat then also shifts their frequencies, which is left out, and can change the value by a third or more.", "A separate calculation of its harmonic spectrum, by frozen waves, found no imaginary mode at its own wavevectors."]}, "run_times": {"this_property": ["Drawing of randomly displaced supercells: 1 s on 4 vCPUs (Intel Xeon).", "r²SCAN+rVV10 single point, 144 runs: from 5 s (40 atoms, 6 k-points) to 18 s (40 atoms, 9 k-points) on 16 vCPUs (AMD EPYC), summing to 23 min.", "r²SCAN+rVV10 single point, 2 runs (30 atoms, 9 k-points): 26 to 28 s each on 4 vCPUs (AMD EPYC).", "r²SCAN DFPT permittivity and Born charges with their ground state (10 atoms, 84 k-points, further k-points of its own for the field's response): 21 s on 16 vCPUs (AMD EPYC).", "phono3py and FourPhonon, phonon Boltzmann transport with three-phonon scattering and randomly sampled four-phonon processes, after a fit of force constants to given forces (10 atoms, 990 three-phonon q-points): 4.2 min on 16 vCPUs (Intel Xeon).", "Together these used 7.4 vCPU-hours."]}}